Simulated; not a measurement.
{"formula": "ErAgTe2", "space_group": "P-42_1m", "property": "Raman spectrum", "method": {"name": "harmonic modes at Γ, from force constants by displacements in r²SCAN+rVV10, and Born charges and Raman tensors by perturbation theory in r²SCAN, with Placzek's formula for a powder's areas at 532 nm and 300 K, off resonance", "program": "Our DFT code, with our own scripts for the modes, their symmetries and their areas", "known_error": "In our tests on 40 insulators, half of 110 measured Raman lines were met within 1.4%, and nine in ten within 7%; the line of largest area was the one that is measured strongest in 8 of 10 crystals (whose spectra we took from memory), and no efficiency was set against a measured one."}, "notes": ["Strongest means of largest area. Widths aren't calculated, and a narrow line may stand taller.", "Only a few kinds of bond are examined in naming a mode's motion, so it may also stretch others.", "Our tests of these vibrations against measurement had no crystal with a partly filled 4f shell in the core.", "Stability away from Γ wasn't calculated.", "The values leave out spin–orbit coupling.", "The remaining notes are on the crystal's structure and ground state.", "Only estimates put some other structures of this formula higher, so one may still be lower. They rest partly on a stored DFT result in VASP's r²SCAN+rVV10, shifted by a fit to the scale of our DFT code's r²SCAN+rVV10, and partly on a structure that a learned potential relaxed, and DFT didn't.", "Er is calculated as trivalent, with its 4f electrons held in the core, so their moment and levels are left out. Its PAW file is pslibrary's, regenerated with an added f projector that was set by agreement with VASP.", "r²SCAN+rVV10 puts Cu's and Ag's filled d levels too high, so such a compound's gap is typically 0.6 to 1.1 eV too narrow, and can close.", "The ground state's values with spin–orbit coupling are our DFT code's without it, plus the changes that VASP finds in r²SCAN, since our DFT code can't add it with our PAW files that hold 4f electrons in the core."], "caution": "Some of these results are doubtful; see the notes after them.", "values": {"lines_allowed_by_symmetry": 14, "strongest_line_cm-1": 130, "strongest_line_percent_of_area": 45, "strongest_line_efficiency_1e-9_per_cm_per_sr": 2300, "total_efficiency_1e-9_per_cm_per_sr": 5000, "lines": [{"frequency_cm-1": 39, "symmetry": "E", "area_percent_of_strongest": null, "kinetic_energy_and_motion": "Ag 42%, Er 29%, Te 29%"}, {"frequency_cm-1": 41, "symmetry": "B1", "area_percent_of_strongest": null, "kinetic_energy_and_motion": "Ag 66%, Te 34%"}, {"frequency_cm-1": 56, "symmetry": "A1", "area_percent_of_strongest": 3, "kinetic_energy_and_motion": "Er 67%, Te 33%"}, {"frequency_cm-1": 69, "symmetry": "E", "area_percent_of_strongest": "<1", "kinetic_energy_and_motion": "Ag 77%, Te 20%"}, {"frequency_cm-1": 77, "symmetry": "B2", "area_percent_of_strongest": 10, "kinetic_energy_and_motion": "Ag 75%, Er 21%"}, {"frequency_cm-1": 87, "symmetry": "B1", "area_percent_of_strongest": "<1", "kinetic_energy_and_motion": "Te 66%, Ag 34%; stretches Ag–Te"}, {"frequency_cm-1": 103, "symmetry": "E", "area_percent_of_strongest": 66, "kinetic_energy_and_motion": "Er 62%, Te 34%"}, {"frequency_cm-1": 114, "symmetry": "E", "area_percent_of_strongest": 4, "kinetic_energy_and_motion": "Te 53%, Ag 36%; stretches Ag–Te"}, {"frequency_cm-1": 117, "symmetry": "B2", "area_percent_of_strongest": 1, "kinetic_energy_and_motion": "Te 50%, Er 46%; stretches Er–Te"}, {"frequency_cm-1": 128, "symmetry": "E", "area_percent_of_strongest": 2, "kinetic_energy_and_motion": "Te 47%, Er 36%, Ag 17%"}, {"frequency_cm-1": 130, "symmetry": "A1", "area_percent_of_strongest": 100, "kinetic_energy_and_motion": "Te 67%, Er 33%; stretches Er–Te"}, {"frequency_cm-1": 133, "symmetry": "A1", "area_percent_of_strongest": 23, "kinetic_energy_and_motion": "Te 100%; stretches Er–Te"}, {"frequency_cm-1": 144, "symmetry": "E", "area_percent_of_strongest": 12, "kinetic_energy_and_motion": "Te 69%, Er 27%; stretches Er–Te"}, {"frequency_cm-1": 154, "symmetry": "B2", "area_percent_of_strongest": "<1", "kinetic_energy_and_motion": "Te 97%; stretches Er–Te"}], "optical_modes_by_where_symmetry_allows_them": {"Raman": "3A1 + 2B1", "Raman and infrared": "3B2 + 6E", "neither Raman nor infrared": "A2"}, "mean_electronic_permittivity": 9.89}, "structure": {"cell": {"a": 7.056, "c": 4.588}, "sites": [["Ag", "2a", 0, 0, 0], ["Er", "2c", 0, 0.5, 0.1968], ["Te", "4e", 0.2026, 0.7026, 0.7096]], "relaxed_in": "r²SCAN+rVV10", "starting_structure": "a calculated one from the Materials Project"}, "ground_state": {"method": "r²SCAN+rVV10", "program": "our DFT code", "energy_above_hull_meV_per_atom": 0, "magnetic_order_without_4f_moments": "none"}, "notes_on_the_results": {"notes": ["Its lines under 50 cm⁻¹ aren't counted among the strongest, in the shares or in the efficiencies. They lie close to the laser's own line, and their areas go nearly as the inverse square of an unsure frequency. As calculated, and in percent of the strongest line above 50 cm⁻¹, those areas are 182 at 39 and 4 at 41 cm⁻¹.", "The line at 103 cm⁻¹ is 66% as strong as the strongest, so the calculation's error could make them change places.", "In the vibration at 130 cm⁻¹, with the largest move of an atom taken as 0.1 Å, the first-order changes of length include +0.03 Å for Ag–Te (2.87 Å long) and −0.10 to +0.16 Å for Er–Te (3.00 to 3.10 Å long, and changing most at 3.01).", "With a least direct gap of only 1.09 eV in r²SCAN+rVV10, the Raman strengths are rough, and in our test a gap of 1.2 eV gave ZnO the wrong strongest line. They grow fast as a gap narrows, so any error in the gap shows in them, and a laser of 2.33 eV that is near the real gap, or above it, gives other strengths, by resonance.", "Polar modes are given at their transverse frequencies, with only the Raman area that is scattered within about 15 cm⁻¹ of those. Their longitudinal and oblique waves scatter at other frequencies, up to 168 cm⁻¹, and are left out of the lines, the total and the shares."]}, "run_times": {"this_property": ["Our DFT code, r²SCAN+rVV10 finite-difference Γ-point phonons with their ground state (8 atoms, 175 k-points): 2.9 min on 16 vCPUs (AMD EPYC).", "Our DFT code, r²SCAN DFPT permittivity and Born charges with their ground state (8 atoms, 175 k-points, 1,400-point k-mesh for the field's response in a reduced basis): 2.1 min on 16 vCPUs (AMD EPYC).", "Our DFT code, r²SCAN DFPT Raman tensors and χ⁽²⁾ with their ground state (8 atoms, 80 k-points, 768-point k-mesh for the field's response in a reduced basis): 26 min on 16 vCPUs (Intel Xeon).", "Together these used 8.2 vCPU-hours."]}}